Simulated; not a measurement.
{"formula": "YPt2Cu", "space_group": "P4/mmm", "property": "orbital make-up of the electronic states", "method": {"name": "r²SCAN, with Löwdin's projections of the states", "program": "our DFT code", "known_error": "In our tests on 61 crystals, our DFT code and VASP agreed within 0.05 eV on a centre and 1 point on a share nine times in ten, but another choice of orbitals often changes a share by 10 to 60% of itself, and typically moves a centre by 0.1 eV, or by 0.3 for an early metal's d and 0.7 for a metal's p."}, "notes": ["Our DFT code projects the states on free atoms' orbitals, made orthogonal by Löwdin's method, and our own script averages over energy, so counts and shares are approximate.", "A shell's centre is the mean energy of the middle 80% of its filled states, over all its element's atoms, and its marks are the means around their 10% and 90% points. Its count includes its share of the bonds, so a formally empty shell has one too.", "Energies are from the Fermi level, and states are counted down to −12 eV, or −17 for Y 4d. A shell may have gaps between its marks, so its centre is a mean and needn't be a level. Weight in a distant band can pull a mark far out, and the centre too.", "Densities of states are of both spins, and are converged to about 5%, except beside narrow peaks and in dips. Those at the Fermi level are averaged over about 0.1 eV, so beside a steep edge they take in its tail.", "The d shell of Y is wide enough to take in part of the neighbours' states, so its weight in the filled states and at the Fermi level can be too high.", "These states are calculated without spin–orbit coupling, which would split Pt 5d."], "caution": "Some of these results are doubtful; see the notes after them.", "values": {"filled_shells": {"Y 4d": {"electrons_per_atom": 2.2, "centre_eV": -3.93, "lower_mark_eV": -5.9, "upper_mark_eV": -1.2}, "Pt 5d": {"electrons_per_atom": 9.0, "centre_eV": -3.7, "lower_mark_eV": -5.4, "upper_mark_eV": -1.9}, "Cu 3d": {"electrons_per_atom": 9.7, "centre_eV": -3.16, "lower_mark_eV": -4.5, "upper_mark_eV": -2.1}}, "states_at_the_fermi_level_per_eV_per_atom": 0.16, "mean_states_per_eV_per_atom_in_ranges_from_the_fermi_level": {"−1.5 to 0 eV": 0.26, "−0.3 to 0 eV": 0.14, "0 to 0.3 eV": 0.17, "0 to 1.5 eV": 0.48}, "shares_at_the_fermi_level_percent": {"Pt 5d": 18, "Y 4d": 17, "Cu 3d": 11, "the rest": 54}, "states_at_the_fermi_level_per_eV_per_atom_of_its_element": {"Y 4d": 0.11, "Pt 5d": 0.058, "Cu 3d": 0.068}}, "structure": {"cell": {"a": 4.122, "c": 3.928}, "sites": [["Y", "1a", 0, 0, 0], ["Pt", "2e", 0, 0.5, 0.5], ["Cu", "1c", 0.5, 0.5, 0]], "relaxed_in": "r²SCAN", "starting_structure": "a calculated one from the Alexandria database"}, "ground_state": {"method": "r²SCAN", "program": "our DFT code", "energy_above_hull_meV_per_atom": 63, "magnetic_order": "none"}, "notes_on_the_results": {"notes": ["Within 1.5 eV of the Fermi level the density of states, per eV and atom and averaged over about 0.1 eV, is highest (0.90) at +1.05 eV. Within 1.5 eV of the Fermi level it is lowest (0.14) at −0.25 eV.", "The rest of the states lies in shells that aren't named, such as most elements' outer s, or in no orbital, as between the atoms. At the Fermi level it is so large that the named shells are a poor description. Most metals' empty p shells aren't projected on, so their neighbours' counts and shares take in part of that weight."]}, "run_times": {"this_property": ["Our DFT code, r²SCAN single point with density of states (4 atoms, 9×9×9 k-mesh, 4,352-point k-mesh for the density of states): 43 s on 4 vCPUs (Intel Xeon)."]}}